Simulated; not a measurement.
{"formula": "Pb2CdTeO6", "space_group": "C2/c", "property": "vacancy", "of": {"defect": "Te vacancy", "charge": 0}, "method": {"name": "r²SCAN supercell, relaxed in a fixed cell", "program": "dft", "known_error": "In 25 pure metals the vacancy's energy was 0.3 eV from the measured one on average and up to 1.1 eV off, and five vacancies other than O's in compounds with a gap were 0.2 to 1.1 eV too low; no alloy or metallic compound was checked, and of magnetic compounds only two oxides, whose O vacancies were 0.3 and 0.9 eV too high."}, "notes": ["Only the neutral defect was calculated, though in a crystal with a gap a charged one may cost less.", "The values leave out spin–orbit coupling.", "The remaining notes are on the crystal's structure and ground state.", "The gap of an oxide of Zn, Cd, In or tetravalent Sn in r²SCAN is often half the real one."], "values": {"formation_energy_with_its_atom_put_in_its_element_eV": null, "element_as": null, "change_of_net_moment_muB": null}, "structure": {"cell": {"a": 10.112, "b": 5.728, "c": 10.21, "beta": 107.28}, "sites": [["Pb", "8f", 0.1294, 0.2304, 0.6219], ["Cd", "4e", 0, 0.2552, 0.25], ["Te", "4c", 0.25, 0.25, 0], ["O", "8f", 0.0992, 0.1992, 0.0785], ["O", "8f", 0.1553, 0.05, 0.8493], ["O", "8f", 0.1642, 0.4733, 0.3998]], "relaxed_in": "r²SCAN", "starting_structure": "a calculated one from the Open Quantum Materials Database"}, "ground_state": {"method": "r²SCAN", "program": "dft", "energy_above_hull_meV_per_atom": 5, "magnetic_order": "none"}, "notes_on_the_results": {"notes": ["Its energy isn't settled. Of the 21 atoms over 5.1 Å away, it moves 2 by more than the 0.5 Å that is allowed. The largest such move is O's 1.49 Å, so the supercell may be too small for it, or the crystal unstable. With the atom put back, the supercell doesn't return to the crystal's state, but stays 0.50 eV above it. In a supercell of 60 atoms that repeats every 10.0 Å, the calculation gave 7.09 eV for the vacancy, against trigonal Te (space group P3_121). Relaxed again without the vacancy, the supercell stays 0.50 eV above the undistorted crystal, so the vacancy is set against the undistorted one, with only 0.05 eV taken off for that. A lone vacancy's energy in this crystal may be very different, so nothing here counts as a value. A learned potential (PET-OMat) gave DFT its first guess. Nine further starting structures for DFT had a new bond or two between the vacancy's anions, or one anion moved into the empty site. Those gave no clearly lower form."]}, "run_times": {"this_property": ["The learned potential PET-OMat, relaxations of a supercell with a vacancy (59 atoms, 1 defect position): 74 s on 16 vCPUs (Intel Xeon).", "r²SCAN relaxation in a fixed cell, 15 runs (8 k-points): from 29 s (59 atoms, 9 steps) to 1.9 min (59 atoms, 25 steps) on 16 vCPUs (AMD EPYC), summing to 18 min.", "r²SCAN single point, 30 runs: from 13 s (59 atoms, 8 k-points) to 40 s (59 atoms, 3×3×3 k-mesh) on 16 vCPUs (AMD EPYC), summing to 14 min.", "r²SCAN single point (20 atoms, 81 k-points): 18 s on 4 vCPUs (AMD EPYC).", "Together these used 8.8 vCPU-hours.", "Its runs, timed or not, include those on the perfect crystal, but not any shared ones behind its element's energy."]}}